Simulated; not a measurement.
{"formula": "Sc3SbO7", "space_group": "C222_1", "property": "band gap under pressure", "method": {"name": "r²SCAN, from cells of slightly less and more volume with the shape and atoms relaxed, at 0 K", "program": "dft", "known_error": "In our tests of r²SCAN on nine mostly stiff crystals without moments, the gap's dE/d ln V was on average 1.0 eV from the measured one and its dE/dP 7 meV per GPa, though a soft crystal's error per GPa can be many times that."}, "notes": ["The slopes leave out spin–orbit coupling, which can change them.", "The remaining notes are on the crystal's structure and ground state.", "The gap in r²SCAN is typically 20 to 30% too narrow, by our tests."], "caution": "Some of these results are doubtful; see the notes after them.", "values": {"gap_slope_with_pressure_meV_per_GPa": null, "gap_slope_with_log_volume_eV": null, "least_direct_gap_slope_with_log_volume_eV": 1.5, "hydrostatic_bulk_modulus_GPa": 159}, "structure": {"cell": {"a": 7.142, "b": 9.998, "c": 7.087}, "sites": [["Sc", "4a", 0.0268, 0, 0], ["Sc", "8c", 0.2326, 0.2635, 0.7546], ["Sb", "4a", 0.5009, 0, 0], ["O", "4b", 0, 0.1282, 0.25], ["O", "4b", 0, 0.5812, 0.25], ["O", "4b", 0, 0.857, 0.25], ["O", "8c", 0.1942, 0.3681, 0.0399], ["O", "8c", 0.2096, 0.3755, 0.4679]], "relaxed_in": "r²SCAN", "starting_structure": "a calculated one from the Alexandria database"}, "ground_state": {"method": "r²SCAN", "program": "dft", "energy_above_hull_meV_per_atom": 58, "band_gap_eV": 4.07, "band_gap_with_spin_orbit_eV": 4.07, "magnetic_order": "none"}, "notes_on_the_results": {"notes": ["With 2% less and more volume (steps of 0.02 in ln V), and the shape and atoms relaxed, the pressure changes by +3.30 and −3.05 GPa, which is a bulk modulus of 159 GPa. Each 1% of volume changes a by 0.53%, b by 0.30% and c by 0.17%.", "The r²SCAN gap changes by −21 meV when squeezed and by −25 meV when stretched. Those make no single slope, as the bottom of the conduction bands moves to another k-point when squeezed. The squeezed side alone gives a dE/d ln V of 1.04 eV and the stretched side −1.24, and neither counts as a result.", "The least direct gap changes by −31 meV when squeezed and by +29 meV when stretched, so its dE/d ln V is 1.50 eV and its dE/dP is −9.4 meV per GPa.", "Its elastic constants didn't settle whether the structure is mechanically stable, and these results are for it with its symmetry kept."]}, "run_times": {"this_property": ["r²SCAN relaxation in a fixed cell, 6 runs (22 atoms, 144 k-points): from 17 s (2 steps) to 33 s (4 steps) on 16 vCPUs, summing to 2.5 min.", "r²SCAN single point with band energies, 3 runs (22 atoms, 48 k-points, bands at 39 k-points): 10 to 15 s each on 16 vCPUs (AMD EPYC), summing to 36 s.", "Together these used 50 vCPU-minutes."]}}